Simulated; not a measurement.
{"formula": "Sc6PS5", "space_group": "C2/m", "property": "relaxed structure and formation energy", "method": {"name": "r²SCAN", "program": "dft", "known_error": "On compounds other than oxides and halides in our tests, it missed measured formation enthalpies by 0.06 eV per atom and volumes by 1.6% on average. Its competing phases and elements may have used one too. Put on one zero, their energies agreed within 0.13 meV per atom in nine of ten, but about one magnetic run in fifty ended in another state."}, "notes": ["A learned potential took the relaxation's first steps, and DFT finished it. No distortion of lower symmetry was looked for, except any that an order of spins or orbitals brings, so the crystal may be unstable against one.", "The hull is built from a list of measured and predicted phases of these elements, in the same method. Most of those were relaxed by a learned potential and then loosely by DFT, which in a few left the potential's cell as it was.", "In our tests the cohesive energies of 22 transition metals missed by 0.4 eV per atom on average, and a compound carries its elements' errors in proportion.", "The states at the Fermi level are averaged over about 0.1 eV.", "A label such as Sc1 counts that element's sites, in the structure's order.", "The formation energy is relative to hcp Sc (ferromagnetic in r²SCAN, unlike the real metal; the moments lower that metal by about 40 meV per Sc atom), black P (measured enthalpies usually start from red P or else from white P, which lies higher) and orthorhombic S₈.", "Our list of phases has no other structure of this formula, so none was compared."], "structure": {"cell": {"a": 6.404, "b": 11.103, "c": 6.416, "beta": 109.43}, "sites": [["Sc", "4i", 0.2436, 0, 0.7587], ["Sc", "8j", 0.2429, 0.162, 0.2432], ["P", "2a", 0, 0, 0], ["S", "2d", 0, 0.5, 0.5], ["S", "4g", 0, 0.3333, 0], ["S", "4h", 0, 0.1686, 0.5]], "relaxed_in": "r²SCAN", "before_relaxation": {"source": "a calculated one from the Alexandria database", "space_group": "C2/m", "cell": {"a": 6.406, "b": 11.115, "c": 6.427, "beta": 109.32}, "sites": [["Sc", "4i", 0.2453, 0, 0.758], ["Sc", "8j", 0.2436, 0.1624, 0.2434], ["P", "2a", 0, 0, 0], ["S", "2d", 0, 0.5, 0.5], ["S", "4g", 0, 0.3332, 0], ["S", "4h", 0, 0.1684, 0.5]]}}, "values": {"formation_energy_eV_per_atom": -2.073, "energy_above_hull_meV_per_atom": 1, "cohesive_energy_eV_per_atom": 5.6, "band_gap_eV": 0.0, "states_at_fermi_level_per_eV_per_atom": 0.44, "unenhanced_sommerfeld_coefficient_mJ_per_K2_per_mol_of_atoms": 1.03, "density_g_per_cm3": 3.56, "volume_Å3_per_atom": 17.93, "magnetic_order": "none", "dimensions_of_bonding": 3, "is_polar": false, "nearest_neighbours_Å": {"Sc–P": 2.54, "Sc–S": 2.61}, "neighbours": {"Sc1": "1 P at 2.54 Å, 5 S (2 at 2.61, 2 at 2.64 and 1 at 2.69 Å) and 12 Sc at 3.59 to 3.76 Å [ScPS₅ octahedron]", "Sc2": "1 P at 2.54 Å, 5 S (4 at 2.62 and 1 at 2.68 Å) and 4 Sc (2 at 3.59 and 2 at 3.60 Å) [ScPS₅ octahedron]", "P": "6 Sc at 2.54 Å", "S1": "6 Sc (4 at 2.62 and 2 at 2.69 Å)", "S2": "6 Sc (2 at 2.61 and 4 at 2.62 Å)", "S3": "6 Sc (2 at 2.62, 2 at 2.64 and 2 at 2.68 Å)"}, "lowest_mixture_of_other_formulas": [{"formula": "ScS", "space_group": "P6_3/mmc", "share_of_atoms": 0.5, "formation_energy_eV_per_atom": -2.123, "structure_is_by_analogy": true}, {"formula": "Sc3PS2", "space_group": "Immm", "share_of_atoms": 0.5, "formation_energy_eV_per_atom": -2.025, "structure_is_from": "Alexandria"}], "energy_above_that_mixture_meV_per_atom": 1}, "notes_on_the_results": {"notes": ["Through its 1 P and 5 S, each Sc shares edges with 12 Sc, and corners with 6 Sc (Sc–P/S–Sc 177 to 180°).", "The relaxed crystal is itself among the listed phases, one from Alexandria.", "No lower state came from starting with parallel spins."]}, "run_times": {"relaxation_and_ground_state": ["The learned potential PET-MAD, first guess at the structure, which DFT may not use (12 atoms): 11 s on 4 vCPUs (AMD EPYC).", "r²SCAN single point, 2 runs (12 atoms): 13 s (36 k-points, spin-polarised) and 17 s (180 k-points, light settings) on 4 vCPUs (AMD EPYC).", "r²SCAN single point, 3 runs (12 atoms): from 10 s (180 k-points, spin-polarised, light settings) to 15 s (8×8×8 k-mesh) on 16 vCPUs (AMD EPYC), summing to 36 s.", "r²SCAN relaxation, 2 runs (12 atoms): 14 s (192 k-points, 5 steps) and 29 s (8×8×8 k-mesh, 4 steps) on 16 vCPUs (AMD EPYC).", "r²SCAN single point with band energies (12 atoms, 6×6×6 k-mesh, bands at 282 k-points): 14 s on 16 vCPUs (AMD EPYC).", "Together these used 28 vCPU-minutes."]}}